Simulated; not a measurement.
{"formula": "ErAgTe2", "space_group": "P-42_1m", "property": "piezoelectric response", "method": {"name": "r²SCAN+rVV10, from the Berry phases and stresses of strained cells, the Born charges and the vibrations at Γ, at 0 K, with the response to a field in r²SCAN", "program": "our DFT code", "known_error": "In our tests of r²SCAN on three crystals like wurtzite, d₃₃ was 2 to 20% from the measured one, and a soft crystal's coefficients, or those whose electrons' and atoms' parts largely cancel, can be much further off; none of those tests used our PAW files with 4f in the core."}, "notes": ["The coefficients are the independent ones of one domain, in Voigt's notation, with x along a and y in the plane of a and b. e is for a held strain, and d for a free crystal. Both change sign in the inverted crystal.", "The values leave out spin–orbit coupling.", "The remaining notes are on the crystal's structure and ground state.", "Only estimates put some other structures of this formula higher, so one may still be lower. They rest partly on a stored DFT result in VASP's r²SCAN+rVV10, shifted by a fit to the scale of our DFT code's r²SCAN+rVV10, and partly on a structure that a learned potential relaxed, and DFT didn't.", "Er is calculated as trivalent, with its 4f electrons held in the core, so their moment and levels are left out. Its PAW file is pslibrary's, regenerated with an added f projector that was set by agreement with VASP.", "r²SCAN+rVV10 puts Cu's and Ag's filled d levels too high, so such a compound's gap is typically 0.6 to 1.1 eV too narrow, and can close.", "The ground state's values with spin–orbit coupling are our DFT code's without it, plus the changes that VASP finds in r²SCAN, since our DFT code can't add it with our PAW files that hold 4f electrons in the core."], "values": {"largest_longitudinal_e_C_per_m2": 0.3, "largest_longitudinal_d_pC_per_N": 4.0, "largest_shear_d_pC_per_N": 13.8, "size_of_hydrostatic_d_pC_per_N": 0.0, "largest_longitudinal_g_mV_m_per_N": 25.4, "largest_thickness_coupling_k2_percent": 0.6, "largest_shear_thickness_coupling_k2_percent": 2.0, "largest_clamped_film_e31f_C_per_m2": 0.56, "largest_harvesting_figure_GPa": 2.1, "e_C_per_m2": {"e14": -0.1, "e36": -0.56}, "d_pC_per_N": {"d14": -3.5, "d36": -13.8}, "elastic_constants_GPa": {"C11": 73.3, "C12": 35.8, "C13": 40.7, "C33": 68.2, "C44": 29.3, "C66": 40.5}}, "structure": {"cell": {"a": 7.056, "c": 4.588}, "sites": [["Ag", "2a", 0, 0, 0], ["Er", "2c", 0, 0.5, 0.1968], ["Te", "4e", 0.2026, 0.7026, 0.7096]], "relaxed_in": "r²SCAN+rVV10", "starting_structure": "a calculated one from the Materials Project"}, "ground_state": {"method": "r²SCAN+rVV10", "program": "our DFT code", "energy_above_hull_meV_per_atom": 0, "magnetic_order_without_4f_moments": "none"}, "notes_on_the_results": {"notes": ["The longitudinal e is largest in size along (x, y, z) = (0.58, 0.58, 0.58), at −0.30 C/m². Of that, −0.12 comes from the electrons with the atoms held, and −0.18 from the atoms' shifts, which follow the vibration at 144 cm⁻¹ (69% Te and 27% Er, by kinetic energy).", "A plate's most nearly longitudinal thickness vibration has a coupling k² of up to 0.6%, with the plate's normal along (x, y, z) = (0.55, 0.55, 0.63). Along it, the static permittivity with the cell held is 17.5, and the stiffness against stretching is 93 GPa. A shear thickness vibration's k² is up to 2.0%, with the normal along (x, y, z) = (0.67, 0.00, 0.74). Its motion is along (x, y, z) = (0.00, 1.00, 0.00), with an e of 0.33 C/m² in size and a stiffness at zero field of 34.4 GPa. The static permittivity along that normal is 17.3.", "In a film that its substrate holds in the plane, the transverse coefficient e₃₁,f, which is the charge on its faces for a stretch in the plane, is up to 0.56 C/m² in size, with the film's normal along c. With that normal, e₃₁,f is −0.56 C/m² for a stretch along (x, y, z) = (0.71, 0.71, 0.00), against +0.56 for one across that. Of the −0.56, −0.25 comes from the electrons with the atoms held, and −0.31 from the atoms' shifts, to which the vibration at 117 cm⁻¹ (50% Te and 46% Er, by kinetic energy) gives −0.22. The harvesting figure e₃₁,f²/ε is up to 2.1 GPa, with the normal along c, where the film's relative permittivity is 16.7.", "In size, the largest longitudinal d is 4.0 pC/N, along (x, y, z) = (0.58, 0.58, 0.58). The largest voltage coefficient g of a plate with electrodes on its faces, which is d over the free crystal's permittivity, both along its normal, is 25.4 mV m/N, along (x, y, z) = (0.58, 0.58, 0.58). The largest shear coefficient of any cut is 13.8 pC/N in size, with the field along c, and the shear in the plane normal to the field. The crystal isn't polar, so an equal pressure on all sides gives no polarisation."]}, "run_times": {"this_property": ["Our DFT code, r²SCAN+rVV10 finite-difference Γ-point phonons with their ground state (8 atoms, 175 k-points): 2.9 min on 16 vCPUs (AMD EPYC).", "Our DFT code, r²SCAN DFPT permittivity and Born charges with their ground state (8 atoms, 175 k-points, 1,400-point k-mesh for the field's response in a reduced basis): 2.1 min on 16 vCPUs (AMD EPYC).", "Our DFT code, r²SCAN+rVV10 single point with Berry-phase polarisation, 5 runs (8 atoms, 175 k-points): 23 to 40 s each on 4 vCPUs (AMD EPYC), summing to 2.7 min.", "Together these used 90 vCPU-minutes."]}}